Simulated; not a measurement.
{"formula": "La2Pd3AuSn2", "space_group": "P3m1", "property": "Mössbauer parameters", "of": {"nucleus": "119Sn"}, "method": {"name": "r²SCAN", "program": "dft", "known_error": "In our tests its isomer shifts missed 27 measured ones by 0.12 mm/s on average, and its splittings were typically a quarter off, and too large for tin(II)."}, "notes": ["The parameters are for atoms at rest. Velocities are for the γ ray of 23.87 keV. The splitting has the sign of eQVzz, for the excited level's tabulated quadrupole moment Q of −132 mb (Stone, IAEA, INDC(NDS)-0833, 2021). A site's number counts its element's sites in the structure's order.", "The isomer shift is against CaSnO₃ or SnO₂, from the density at the nucleus by a straight line that is fitted to the measured shifts of 27 sites. How well it ranks similar crystals hasn't been tested.", "Spin–orbit coupling is left out, which can move the gradients at and beside Au and Sn. In our tests it moved some heavy elements' by next to nothing, and Bi's in Bi₂Se₃ by over half."], "values": {"sites": {"Sn1": {"isomer_shift_mm_per_s": 1.7, "quadrupole_splitting_mm_per_s": -1.15, "Vzz_1e21_V_per_m2": 13.9, "asymmetry": 0, "Vzz_axis": "along c"}, "Sn2": {"isomer_shift_mm_per_s": 1.8, "quadrupole_splitting_mm_per_s": -0.45, "Vzz_1e21_V_per_m2": 5.47, "asymmetry": 0, "Vzz_axis": "along c"}}, "mean_isomer_shift_mm_per_s": 1.75}, "structure": {"cell": {"a": 4.704, "c": 9.442}, "sites": [["La", "1a", 0, 0, 0], ["La", "1b", "1/3", "2/3", 0.4977], ["Pd", "1a", 0, 0, 0.3142], ["Pd", "1a", 0, 0, 0.6719], ["Pd", "1b", "1/3", "2/3", 0.1729], ["Au", "1b", "1/3", "2/3", 0.843], ["Sn", "1c", "2/3", "1/3", 0.255], ["Sn", "1c", "2/3", "1/3", 0.7223]], "relaxed_in": "r²SCAN", "starting_structure": "a calculated one from the Open Quantum Materials Database"}, "ground_state": {"method": "r²SCAN", "program": "dft", "energy_above_hull_meV_per_atom": 44, "magnetic_order": "none"}, "notes_on_the_results": {"notes": ["By Löwdin's projections, Sn1's valence shell holds 1.38 s and 2.92 p electrons, of which the p orbital along the axis of Vzz holds 0.89 electrons, and the two across it 1.01 each on average; Sn2's valence shell holds 1.43 s and 3.00 p electrons, of which the p orbital along the axis of Vzz holds 0.98 electrons, and the two across it 1.01 each on average. These counts move charge from anions to cations, so they compare only between sites with like neighbours, and to about 0.03 electron. In our tests an imbalance of under 0.2 electron followed the gradient poorly. In a few test crystals an s electron was worth about +3.6 mm/s of shift, and a p electron −0.4."]}, "run_times": {"this_property": ["r²SCAN single point with electric field gradients, 2 runs (8 atoms): 18 s (1,125 k-points) and 32 s (2,700 k-points) on 16 vCPUs (AMD EPYC).", "r²SCAN single point (8 atoms, 576 k-points): 51 s on 4 vCPUs (AMD EPYC).", "Together these used 17 vCPU-minutes."]}}